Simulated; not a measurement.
{"formula": "Ag2CuPtO4", "space_group": "P2/m", "property": "band gap", "method": {"name": "HSE06, without phonons or spin–orbit coupling, but for the values that name the coupling", "program": "dft", "known_error": "In our tests on nine magnetic oxides of copper, HSE06's gap was always wider than the measured one, by 1.4 eV on average."}, "notes": ["Whether the gap is direct is judged in the zone of the magnetic cell, which is twice as large as the crystal's primitive cell and folds its bands.", "That is with the moments along c, and is only an estimate, since a magnet's band edges may be other states in the two methods.", "The remaining notes are on the crystal's structure and ground state.", "r²SCAN can choose the wrong magnetic order, or give one to a crystal that really has none."], "structure": {"cell": {"a": 6.395, "b": 3, "c": 6.293, "beta": 119.45}, "sites": [["Ag", "1a", 0, 0, 0], ["Ag", "1d", 0.5, 0, 0], ["Cu", "1c", 0, 0, 0.5], ["Pt", "1h", 0.5, 0.5, 0.5], ["O", "2m", 0.3675, 0, 0.2578], ["O", "2n", 0.2085, 0.5, 0.5423]], "relaxed_in": "r²SCAN", "starting_structure": "a calculated one, made by putting other elements into a structure from the Materials Project or the Crystallography Open Database and relaxing it with the learned potential PET-OMat"}, "values": {"band_gap_eV": 1.82, "gap_type": "indirect", "least_direct_gap_eV": 2.18, "band_gap_with_spin_orbit_eV": 1.82, "sizes_of_the_largest_moments_within_atomic_spheres_μB": {"Cu": 0.69}}, "ground_state": {"method": "r²SCAN", "program": "dft", "energy_above_hull_meV_per_atom": 0, "band_gap_eV": 0.8, "band_gap_with_spin_orbit_eV": 0.8, "magnetic_order": "antiferromagnetic"}, "notes_on_the_results": {"notes": ["Spin–orbit coupling doesn't change the gap in r²SCAN on this structure, and so is taken not to change HSE06's."]}, "run_times": {"this_property": ["HSE06 single point with band energies (16 atoms, 32 k-points, bands at 5 k-points, spin-polarised): 50 s on 16 vCPUs (AMD EPYC)."]}}